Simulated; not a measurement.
{"formula": "SrPtAl2Si", "space_group": "I4mm", "property": "relaxed structure and formation energy", "method": {"name": "r²SCAN", "program": "dft", "known_error": "On alloys and other crystals with few anions or none in our tests, it missed measured formation enthalpies by 0.05 eV per atom and volumes by 1.5% on average. Its competing phases and elements may have used any of our builds. Put on one zero, their energies agreed within 0.13 meV per atom in nine of ten, but about one magnetic run in fifty ended in another state."}, "notes": ["A learned potential took the relaxation's first steps, and DFT finished it. No distortion of lower symmetry was looked for, except any that an order of spins or orbitals brings, so the crystal may be unstable against one.", "The values with spin–orbit coupling rest on a further run, with no atom moved. All the others leave it out.", "The hull is built from a list of measured and predicted phases of these elements, in the same method. Most of those were relaxed by a learned potential and then loosely by DFT, which in a few left the potential's cell as it was.", "In our tests the cohesive energies of 22 transition metals missed by 0.4 eV per atom on average, and a compound carries its elements' errors in proportion.", "The states at the Fermi level are averaged over about 0.1 eV.", "The formation energy is relative to fcc Sr (ferromagnetic in r²SCAN, unlike the real metal; the moments lower that metal by about 8 meV per Sr atom), fcc Pt, fcc Al and diamond Si.", "Our list of phases has no other structure of this formula, so none was compared."], "values": {"formation_energy_eV_per_atom": -0.838, "energy_above_hull_meV_per_atom": 0, "cohesive_energy_eV_per_atom": 4.7, "band_gap_eV": 0.0, "states_at_fermi_level_per_eV_per_atom": 0.34, "unenhanced_sommerfeld_coefficient_mJ_per_K2_per_mol_of_atoms": 0.8, "density_g_per_cm3": 6.17, "volume_Å3_per_atom": 19.63, "magnetic_order": "none", "formation_energy_with_spin_orbit_eV_per_atom": -0.831, "band_gap_with_spin_orbit_eV": 0.0, "states_at_fermi_level_with_spin_orbit_per_eV_per_atom": 0.34, "dimensions_of_bonding": 3, "is_polar": true, "nearest_neighbours_Å": {"Pt–Al": 2.5, "Pt–Si": 2.51, "Sr–Si": 3.17}, "neighbours": {"Sr": "4 Si at 3.17 Å, 4 Pt at 3.32 Å and 8 Al (4 at 3.43 and 4 at 3.51 Å)", "Pt": "4 Al at 2.50 Å, 1 Si at 2.51 Å and 4 Sr at 3.32 Å", "Al": "2 Pt at 2.50 Å, 2 Si at 2.68 Å, 4 Al at 2.99 Å and 4 Sr (2 at 3.43 and 2 at 3.51 Å) [distorted cuboctahedron]", "Si": "1 Pt at 2.51 Å, 4 Al at 2.68 Å and 4 Sr at 3.17 Å"}, "lowest_mixture_of_other_formulas": [{"formula": "Sr2Pt3Al8", "space_group": "P4_2/nmc", "share_of_atoms": 0.445, "formation_energy_eV_per_atom": -0.875, "structure_is_from": "OQMD"}, {"formula": "Sr2PtSi3", "space_group": "Fmmm", "share_of_atoms": 0.316, "formation_energy_eV_per_atom": -0.816, "structure_is_from": "Alexandria"}, {"formula": "SrPtAl4Si2", "space_group": "P4/mmm", "share_of_atoms": 0.168, "formation_energy_eV_per_atom": -0.624, "structure_is_from": "our own calculations"}, {"formula": "Sr2Pt9Al16", "space_group": "Immm", "share_of_atoms": 0.071, "formation_energy_eV_per_atom": -1.007, "structure_is_by_analogy": true}], "energy_above_that_mixture_meV_per_atom": -14}, "structure": {"cell": {"a": 4.222, "c": 11.011}, "sites": [["Sr", "2a", 0, 0, 0], ["Pt", "2a", 0, 0, 0.3677], ["Al", "4b", 0, 0.5, 0.2454], ["Si", "2a", 0, 0, 0.5958]], "relaxed_in": "r²SCAN", "before_relaxation": {"source": "a guess, made by putting other elements into another crystal's structure, and relaxing or resizing it with learned potentials", "space_group": "I4mm", "cell": {"a": 4.259, "c": 10.837}, "sites": [["Sr", "2a", 0, 0, 0], ["Pt", "2a", 0, 0, 0.3674], ["Al", "4b", 0, 0.5, 0.2452], ["Si", "2a", 0, 0, 0.5962]]}}, "notes_on_the_results": {"notes": ["The relaxed crystal is itself among the listed phases, one built by analogy with a form of LaPtAl₂Si.", "No moments survive from a start with parallel spins."]}, "run_times": {"relaxation_and_ground_state": ["The learned potential PET-MAD, first guess at the structure, which DFT may not use (5 atoms): 13 s on 4 vCPUs (AMD EPYC).", "r²SCAN single point, 4 runs (5 atoms): from 5 s (400 k-points, light settings) to 8 s (864 k-points) on 4 vCPUs (AMD EPYC), summing to 25 s.", "r²SCAN relaxation, 2 runs (5 atoms): 10 s (864 k-points, 5 steps) and 11 s (400 k-points, 6 steps) on 4 vCPUs (AMD EPYC).", "r²SCAN single point with band energies (5 atoms, 512 k-points, bands at 187 k-points): 15 s on 4 vCPUs (AMD EPYC).", "r²SCAN single point with density of states (5 atoms, 243 k-points, 1,944-point k-mesh for the density of states): 9 s on 4 vCPUs (AMD EPYC).", "r²SCAN+SOC single point with density of states (5 atoms, 243 k-points, 1,944-point k-mesh for the density of states): 13 s on 16 vCPUs (AMD EPYC).", "Together these used 9.0 vCPU-minutes."]}}